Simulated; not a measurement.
{"formula": "KGaH4", "space_group": "Pnma", "property": "point defect", "of": {"defect": "interstitial K"}, "method": {"name": "r²SCAN supercell at one k-point, searched from several starting structures in PBEsol, corrected for its size, and set against HSE06's band edges", "program": "VASP 6.6.1, with our DFT code for the band edges and the permittivity, and pydefect 0.10.1 for the correction"}, "notes": ["Charges from +1 to −1 were calculated, in a supercell of 96 atoms whose images lie 11.5 Å apart. There, at one mean-value k-point, away from Γ, VASP relaxed seven defect structures with PBEsol, and then, with r²SCAN, the best at each charge that the defect held. A relaxation stops, often at its first step in the second functional, once it is predicted to gain under 4 meV more in the first or 8 meV in the second, and that gain is counted. One that runs out of steps may have up to 50 meV left. The size correction (after Kumagai and Oba) uses a static permittivity of 6.0 to 8.2 by axis.", "Only its likeliest places were calculated, so a lower one may have been missed. Only the nearest neighbours are listed, so longer bonds may be left out.", "The remaining notes are on the crystal's structure and ground state.", "The gap in r²SCAN is typically 20 to 30% too narrow, by our tests."], "caution": "Some of these results are doubtful; see the notes after them.", "structure": {"cell": {"a": 8.944, "b": 5.511, "c": 7.213}, "sites": [["K", "4c", 0.1793, 0.25, 0.1651], ["Ga", "4c", 0.0668, 0.25, 0.6905], ["H", "4c", 0.1998, 0.25, 0.546], ["H", "4c", 0.4078, 0.25, 0.904], ["H", "8d", 0.0835, 0.0175, 0.8198]], "relaxed_in": "r²SCAN", "starting_structure": "a measured one, of the deuterated compound, from the Crystallography Open Database"}, "values": {"stable_charges": null, "transition_levels": null, "formation_energy_with_fermi_level_at_valence_band_top_eV": null, "formation_energy_with_fermi_level_in_mid_gap_eV": null}, "ground_state": {"method": "r²SCAN", "program": "our DFT code", "energy_above_hull_meV_per_atom": 0, "magnetic_order": "none"}, "notes_on_the_results": {"notes": ["The band edges are HSE06's, by our DFT code, 6.2 eV apart. Aligned by the mean electrostatic potential, HSE06's valence-band top lies 0.43 eV below r²SCAN's, and its conduction-band bottom 0.26 eV above r²SCAN's, whose gap is 5.54 eV with the supercell's settings. Unless it is said below, a deep level stays put while those edges move, so its depth changes by that edge's shift.", "The defect's levels aren't settled, since at a charge of −1 the whole cell rearranged. Started from the same rearrangement, the perfect supercell gains nothing that matters in PBEsol, so the rearrangement is the defect's own, and reaches too far for this cell.", "The study goes on without counting those runs of the defect, so none of the numbers below is settled. As the Fermi level rises through the gap, the defect's charge goes from +1 to 0. (+1/0) lies 4.81 eV above the valence-band top and 1.43 eV below the conduction-band bottom: its electron traps itself on a single Ga (one with 4 H neighbours). That comes from the closed shell's own orbital, counted from the band edge, which avoids the self-interaction that spreads such a carrier. This level moves with that edge, so HSE06's shift is no part of its depth. In our tests an electron that spreads this far over its neighbours came out up to 1 eV deeper than in HSE06, where that charge often wasn't stable.", "At a charge of +1, it has 8 H at 2.48 to 2.87 Å and 1 Ga at 2.96 Å, and one H atom has moved 1.5 Å away from it. At a charge of 0 the defect has the trapped electron. 43% of its orbital is on one Ga, with 24% in all on two H and 14% in all on two K nearby. The Ga's 4 bonds to H, of 1.56 to 1.60 Å, lengthen by between 0.07 and 0.28 Å. The Ga moves 0.42 Å relative to those neighbours.", "Formation energy, not settled: 0.36 eV with the Fermi level in mid-gap (−2.76 eV at the valence-band top and 2.05 eV at the conduction-band bottom), with a chemical potential, counted from the element at 0 K, of −0.43 eV for K, in equilibrium with solid KGaH₂ (structure by analogy) and solid KH from the Materials Project. By these energies the crystal can't form from H₂ at 1000 K and 1 bar (−0.71 eV for H), so the growth that needs the least of that gas is taken, whether or not it is the best. Under the conditions that favour it least, it costs 0.42 eV more. Where the energy is below zero, the defect would form until it had moved the Fermi level.", "At a charge of 0 the defect can capture a hole from the valence-band top, which frees 4.81 eV. Its luminescence isn't settled, since its levels aren't, so these numbers are only for information. The atoms then move, by 3.5 amu^½ Å in mass-weighted distance, and give 2.12 eV to phonons, so the emission peaks at 2.70 eV. Of that relaxation, 0.32 eV is the correction for the cell's size, mostly for the ions' polarisation beyond it. The motion and its forces are only those within the cell. By the forces that set off that motion, the phonons' mean energy is 105 meV, and so the Huang–Rhys factor is 20. That makes the band 1.11 eV wide at half its height in the cold, and 1.13 eV at 300 K. The two states' parabolas cross 0.86 eV up, which is the classical barrier to capture without light. Any error in HSE06's gap passes into these energies.", "At a charge of −1 at least one starting structure didn't settle, or rearranged the whole cell, and is left out.", "These further numbers aren't settled. Another state at a charge of −1 isn't counted, since the whole cell rearranged. If it is counted, then by r²SCAN's own states, at +1, 0 and −1, without the trapped one, (+1/−1) lies 1.24 eV below the conduction-band bottom.", "The remaining notes are on the crystal's structure and ground state.", "An estimate puts this formula's other structure higher. It rests on a stored DFT result in ABINIT's r²SCAN, shifted by a fit to the scale of our DFT code's r²SCAN. Only the shift depends on a structure that a learned potential relaxed."], "on_the_method": {"known_error": "This sort of defect wasn't checked systematically, but donors' levels deeper than 0.1 eV were 0.4 eV from measured ones on average, and anion vacancies' 0.6 eV; formation energies were 0.5 eV off for Schottky and Frenkel pairs, nearly all in halides, and a like calculation of neutral oxygen vacancies was 0.8 eV off."}}, "run_times": {"this_property": ["Our DFT code, r²SCAN single point (24 atoms, 36 k-points): 10 s on 4 vCPUs (AMD EPYC).", "Our DFT code, HSE06 single point with band energies (24 atoms, 16 k-points, bands at 5 k-points): 77 s on 16 vCPUs (AMD EPYC).", "Our DFT code, r²SCAN single point with band energies (24 atoms, 64 k-points, bands at 4 k-points): 13 s on 4 vCPUs (AMD EPYC).", "Our DFT code, r²SCAN DFPT Γ-point phonons, permittivity and Born charges with their ground state (24 atoms, 36 k-points, further k-points of its own for the field's response): 31 s on 16 vCPUs (AMD EPYC).", "pydefect, finite-size charge corrections, 12 runs: 2 to 3 s each on 4 vCPUs, summing to 30 s.", "Its runs, timed or not, include those on the perfect crystal, and any on an element, but not those behind its hull of competing phases."]}}